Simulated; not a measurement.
{"formula": "HfSi2", "space_group": "Cmcm", "property": "dilute substitutional solute", "of": {"solute": "P"}, "method": {"name": "r²SCAN supercell, relaxed in a fixed cell and corrected for its strain", "program": "dft", "known_error": "In pure non-magnetic metals, plain r²SCAN missed 22 measured heats of solution by 0.13 eV on average and up to 0.5, 32 changes of volume by 0.6 Å³ and up to 3.8, with transition metals' the worst, and 18 bindings with a vacancy by 0.07 eV and up to 0.2, and all three heats at saturation were 0.3 to 0.7 eV too high; no compound was checked."}, "notes": ["One atom of P took the place of one of Si or Hf in a supercell of 54 atoms that repeats every 9.8 Å, and the atoms were relaxed in the fixed cell. Each of three unlike sites was calculated.", "An element's sites are numbered in the order in which the structure lists them.", "The values leave out spin–orbit coupling."], "values": {"replaces": "Si", "site": ["Si", "4c", 0, 0.4468, 0.25], "heat_of_solution_from_its_element_eV": 0.02, "chemical_potential_of_the_replaced_atom_for_that_heat_from_its_element_eV": 0.0, "heat_of_solution_at_saturation_eV": 1.18, "change_of_volume_Å3_per_solute_atom": -1.3}, "structure": {"cell": {"a": 3.655, "b": 14.587, "c": 3.642}, "sites": [["Hf", "4c", 0, 0.1058, 0.25], ["Si", "4c", 0, 0.4468, 0.25], ["Si", "4c", 0, 0.7498, 0.25]], "relaxed_in": "r²SCAN", "starting_structure": "a measured one from the Crystallography Open Database"}, "ground_state": {"method": "r²SCAN", "program": "dft", "energy_above_hull_meV_per_atom": 10, "magnetic_order": "none"}, "notes_on_the_results": {"notes": ["Its heat of solution on Si1 is 0.02 eV, counted from black P (space group Cmce; measured enthalpies usually start from red P or else from white P, which lies higher). That is for the growth of the host that favours the solute most, with a chemical potential, counted from the element at 0 K, of 0.00 eV for Si, in equilibrium with elemental Si. The heat would be 0.02 eV on Si2 and 2.21 eV on Hf, in the growth that favours each. At saturation the heat on Si1 is 1.18 eV, with chemical potentials, counted from the elements at 0 K, of −1.16 eV for P and 0.00 eV for Si, in equilibrium with solid HfSi from the Materials Project and solid HfP from the Materials Project. The higher the heat at saturation, the less dissolves.", "With the P on Si1, relaxing moves the nearest atoms: 2 Si by 0.05 Å outwards; 4 Hf by 0.04 Å inwards. The P ends 0.05 Å off the site, and as nearest neighbours has 2 Si at 2.41 Å and 4 Hf at 2.67 Å. By the cell's stress and the host's bulk modulus, each atom of P would shrink the crystal by 1.3 Å³, or 8% of a mean atom's volume. This state has no moments, and no run started with one on the solute.", "On Si2 the P would change the volume by +0.3 Å³, and has 4 Si at 2.62 Å and 4 Hf at 2.75 Å. On Hf it would change the volume by +4.5 Å³, ends 0.82 Å off the site, and has 4 Si at 2.33 to 2.36 Å.", "No site between the atoms was calculated. Each cell was relaxed again after the P had been pushed 0.3 Å off its place, so that no symmetry could hold it. That gained no more than 0.02 eV. A lower form may still have been missed. Zero-point motion and the entropy of vibrations are left out."]}, "run_times": {"this_property": ["Choice of a supercell: 4 s on 16 vCPUs (AMD EPYC).", "r²SCAN single point (6 atoms, 1,620 k-points): 50 s on 4 vCPUs (Intel Xeon 6975P-C).", "r²SCAN single point, 5 runs: from 24 s (6 atoms, 1,620 k-points) to 4.3 min (54 atoms, 180 k-points) on 16 vCPUs (AMD EPYC), summing to 13 min.", "r²SCAN relaxation in a fixed cell, 9 runs (54 atoms, 3×3×3 k-mesh): from 50 s (4 steps) to 87 s (5 steps) on 16 vCPUs (AMD EPYC), summing to 11 min.", "Together these used 6.4 vCPU-hours.", "Its runs, timed or not, include those on the perfect crystal, but not any shared ones behind its elements' energies and its competing phases."]}}